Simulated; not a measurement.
{"formula": "C6H2N14O4", "space_group": "P2_1/c", "property": "band gap", "method": {"name": "HSE06, without phonons or spin–orbit coupling, but for the values that name the coupling", "program": "dft", "known_error": ""}, "notes": ["Coordinates of k are in the reciprocal axes of the conventional cell."], "values": {"band_gap_eV": 3.37, "gap_type": "indirect", "valence_top_at": "Γ", "conduction_bottom_at": "zone-boundary point k = (0.5, 0, 0)", "least_direct_gap_eV": 3.5, "least_direct_gap_at": "Γ", "band_gap_with_spin_orbit_eV": 3.37}, "structure": {"cell": {"a": 5.019, "b": 9.704, "c": 12.215, "beta": 102.49}, "sites": [["C", "4e", -0.0063, 0.049, 0.4582], ["C", "4e", 0.1804, 0.6515, 0.0158], ["C", "4e", 0.2082, 0.0578, 0.2902], ["H", "4e", 0.4241, 0.6314, 0.3662], ["O", "4e", 0.1347, 0.6907, 0.6452], ["O", "4e", 0.4242, 0.6481, 0.5399], ["N", "4e", 0.0219, 0.1053, 0.2025], ["N", "4e", 0.1523, 0.4983, 0.8881], ["N", "4e", 0.163, 0.1414, 0.1282], ["N", "4e", 0.2528, 0.7198, 0.5705], ["N", "4e", 0.2687, 0.62, 0.9246], ["N", "4e", 0.419, 0.114, 0.1733], ["N", "4e", 0.4608, 0.0616, 0.2745]], "relaxed_in": "r²SCAN+rVV10", "starting_structure": "a measured one from the Crystallography Open Database"}, "ground_state": {"method": "r²SCAN+rVV10", "program": "dft", "energy_above_hull_meV_per_atom": 616, "band_gap_eV": 2.51, "magnetic_order": "none"}, "notes_on_the_results": {"notes": ["Spin–orbit coupling doesn't change the gap in r²SCAN on this structure, and so is taken not to change HSE06's."]}, "run_times": {"this_property": ["HSE06 single point with band energies (52 atoms, 20 k-points, bands at 6 k-points): 56 s on 32 vCPUs (Intel Xeon).", "r²SCAN single point, 2 runs (52 atoms): 9 s (72 k-points) and 16 s (20 k-points) on 16 vCPUs.", "r²SCAN single point with band energies, 2 runs (52 atoms, 20 k-points): 14 s (bands at 10 k-points) and 30 s (bands at 53 k-points) on 16 vCPUs (Intel Xeon).", "r²SCAN+SOC single point with band energies (52 atoms, 20 k-points, with a search for the band edges over many further k-points): 51 s on 16 vCPUs (Intel Xeon).", "Together these used 62 vCPU-minutes.", "Of these, the runs added for a study of the band edges with spin–orbit coupling (methods run: r²SCAN, r²SCAN+SOC) used 32 vCPU-minutes.", "A calculation may also rest on runs that weren't added for it."]}}